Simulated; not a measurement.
{"formula": "Sr3Pd3Al2", "space_group": "Pnma", "property": "electric field gradients and quadrupole couplings", "method": {"name": "r²SCAN", "program": "our DFT code", "known_error": "In our tests on 74 crystals, 83 quadrupole couplings of various elements lay typically 10% from the measured ones, and within 25% four times in five, though small ones can be far off."}, "notes": ["The gradients are for atoms at rest. Vzz is the tensor's principal value of largest size. A coupling is the size of eQVzz/h, for the isotope's tabulated quadrupole moment Q (Stone, IAEA, INDC(NDS)-0833, 2021). A site's number counts its element's sites in the structure's order."], "caution": "Some of these results are doubtful; see the notes after them.", "structure": {"cell": {"a": 8.155, "b": 15.158, "c": 6.493}, "sites": [["Sr", "4c", 0.1499, 0.25, 0.113], ["Sr", "8d", 0.0067, 0.107, 0.6481], ["Pd", "4c", 0.3039, 0.25, 0.5432], ["Pd", "8d", 0.1474, 0.043, 0.1028], ["Al", "8d", 0.1494, 0.5904, 0.8697]], "relaxed_in": "r²SCAN", "starting_structure": "a calculated one from the Alexandria database"}, "values": {"sites": {"Sr1": {"Vzz_1e21_V_per_m2": 6.57, "asymmetry": 0.74, "isotope": "87Sr", "quadrupole_coupling_size_MHz": 48.5, "highest_NQR_line_MHz": 7.71}, "Sr2": {"Vzz_1e21_V_per_m2": -4.27, "asymmetry": 0.78, "isotope": "87Sr", "quadrupole_coupling_size_MHz": 31.5, "highest_NQR_line_MHz": 4.98}, "Pd1": {"Vzz_1e21_V_per_m2": -8.97, "asymmetry": 0.91, "isotope": "105Pd", "quadrupole_coupling_size_MHz": 143, "highest_NQR_line_MHz": 38.4}, "Pd2": {"Vzz_1e21_V_per_m2": 7.9, "asymmetry": 0.91, "isotope": "105Pd", "quadrupole_coupling_size_MHz": 126, "highest_NQR_line_MHz": 33.8}, "Al": {"Vzz_1e21_V_per_m2": -1.62, "asymmetry": 0.81, "Vzz_axis": "at 22° to its shortest bond (to Pd)", "isotope": "27Al", "quadrupole_coupling_size_MHz": 5.75, "highest_NQR_line_MHz": 1.57}}}, "ground_state": {"method": "r²SCAN", "program": "our DFT code", "energy_above_hull_meV_per_atom": 8, "magnetic_order": "none"}, "notes_on_the_results": {"notes": ["By Löwdin's projections, Al's p orbital along the axis of Vzz holds 0.79 electrons, and the two across it 0.73 each on average. These counts move charge from anions to cations, so they compare only between sites with like neighbours, and to about 0.03 electron. In our tests an imbalance of under 0.2 electron followed the gradient poorly.", "The gradient at Pd1 and Pd2 is what is left of large parts that cancel. In our repeats of gradients over 0.3 × 10²¹ V/m² that passed our other checks, our DFT code's and VASP's sizes differed by over a quarter at 3 of 36 sites of Pd and 12 of 55 of Pt.", "At Sr1, Sr2, Pd1 and Pd2, a coarser mesh of k-points may change the gradient by up to a quarter, or by 0.04 × 10²¹ V/m² where it is small.", "Where the asymmetry is near 1, Vzz's sign and axis say little."]}, "run_times": {"this_property": ["Our DFT code, r²SCAN single point with electric field gradients, 2 runs (32 atoms): 25 s (105 k-points) and 44 s (140 k-points) on 16 vCPUs (Intel Xeon).", "Our DFT code, r²SCAN single point (32 atoms, 120 k-points): 64 s on 16 vCPUs (Intel Xeon).", "Together these used 35 vCPU-minutes."]}}